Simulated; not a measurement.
{"formula": "Yb2O2S", "space_group": "P-3m1", "property": "lattice thermal conductivity", "of": {"temperature_K": 600}, "method": {"name": "the phonons' Boltzmann equation with three-phonon, four-phonon and isotope scattering but none by electrons or spins, and wave-like tunnelling between branches, on forces from r²SCAN", "program": "The DFT code, phono3py 4.13 and FourPhonon 1.3, with our own scripts for the force constants", "known_error": "In our test of r²SCAN near 300 K on 44 crystals that are bonded in three dimensions, it lay typically 13% above single crystals' measured values and 50% above polycrystals', and one in ten was off by a factor of 2. None of those was a metal or a magnet, or held hydrogen."}, "notes": ["The crystal is taken as perfectly ordered, and any mixing of its elements on one kind of site, as in a solid solution, would usually lower the conductivity, and greatly if their masses differ widely.", "The conductivity is a mean over directions, for the perfect lattice as it is at 0 K, whether or not that survives to this temperature.", "The force constants were fitted to the forces in 68 randomly displaced supercells, without the long-range forces of Born charges, which need a gap.", "The forces are those of the antiferromagnetic state that was calculated, at 0 K. Heat that the spins carry is left out, and so is their scattering of phonons. That scattering would lower the lattice's part, above all where the spins are disordered.", "In r²SCAN the crystal has no gap, or one of under 0.1 eV. Heat that electrons carry, which is most of a good metal's, is left out, and so is their scattering of phonons. In our test, InAs, InSb and black phosphorus, whose calculated gaps are under 0.1 eV, came within 13% of their measured conductivities. Cu, TiC and θ-TaN came within 15% of the lattice's part in published calculations that have that scattering, but W was 4 times as high. Al was about 2 to 3.5 times as high as published even without it. TiN, HfN, TaC and NbC, which were checked for their high values, were 4 to 9 times as high as published lattice parts.", "The strongest bonds set the cubic forces' share, which says little of a loosely held atom.", "The carriers' medians are weighted by the heat that each mode carries, and that of the free path needn't be the product of the other two. These medians follow whichever modes still carry the heat, so more scattering can raise them.", "Branches are counted from the lowest at each wavevector.", "The phonons' mesh has 2,601 wavevectors, and a listed mode's share of the heat is that of all its equivalent wavevectors together. The modes nearest Γ also stand for the longer waves that the mesh misses, so their shares, and those of the lowest frequencies, depend on the mesh.", "Tunnelling between branches is in the conductivity, and is left out of the shares of the heat and of the medians.", "The grains' walls are taken to scatter every phonon. The values by axis within one grain include tunnelling.", "The heat capacity and the diffusivity too are the vibrations' alone.", "The supercells' electrons are smeared by 0.2 eV, which weakens any anomaly that comes from the Fermi surface.", "Wavevectors q are in the reciprocal axes of the conventional cell.", "The values leave out spin–orbit coupling.", "The remaining notes are on the crystal's structure and ground state.", "r²SCAN binds trivalent Yb too weakly, by about 0.6 eV for each Yb atom beyond its usual error, and divalent YbCl₂ by 0.4, in our tests against measurement. It also puts Yb's filled 4f levels too high, which narrows the gap of a compound of divalent Yb or closes it.", "The ground state's two gaps alone don't show whether spin–orbit coupling has inverted the bands.", "Beside the open 4f shell of trivalent Ce, Eu or Yb, the gap in r²SCAN usually opens at the 4f levels, and was 4 to 8 times too narrow in our tests on five oxides.", "r²SCAN can choose the wrong magnetic order, or give one to a crystal that really has none."], "caution": "The crystal's structure or ground state is in some doubt; see the notes after the results.", "structure": {"cell": {"a": 3.726, "c": 6.475}, "sites": [["Yb", "2d", "1/3", "2/3", 0.2822], ["O", "2d", "1/3", "2/3", 0.6296], ["S", "1a", 0, 0, 0]], "relaxed_in": "r²SCAN", "starting_structure": "a calculated one from the Materials Project"}, "values": {"conductivity_W_per_m_K": 6.7, "conductivity_by_axis_W_per_m_K": {"a": 7.9, "b": 7.9, "c": 4.4}, "isotopically_pure_conductivity_W_per_m_K": 6.8, "conductivity_in_100_nm_grains_W_per_m_K": 4.7, "conductivity_by_axis_within_one_100_nm_grain_W_per_m_K": {"a": 5.8, "b": 5.8, "c": 2.4}, "frequency_below_which_heat_is_carried_in_100_nm_grains_cm-1": {"50%": 79, "90%": 157}, "percent_of_heat_by_the_lowest_three_branches_in_100_nm_grains": 78, "lattice_thermal_diffusivity_mm2_per_s": 2.6, "isochoric_heat_capacity_MJ_per_m3_K": 2.55, "heat_carriers": {"median_free_path_nm": 31, "median_speed_km_per_s": 2.3, "median_lifetime_ps": 13, "percent_of_heat_capacity_that_carries_half_the_heat": 1.8}, "frequency_below_which_heat_is_carried_cm-1": {"50%": 67, "90%": 134}, "percent_of_heat_by_frequency_cm-1": {"0 to 20": 2, "20 to 40": 19, "40 to 60": 22, "60 to 80": 21, "80 to 100": 16, "100 to 120": 7, "120 to 140": 4, "140 to 160": 2, "160 to 180": 3, "over 180": 4}, "percent_of_heat_by_branch": {"1": 30, "2": 25, "3": 29, "4": 4, "5": 5, "6": 3, "7 to 15": 3}, "modes_that_carry_the_most_heat": [{"branch": 3, "at": "q = (1/17, 0, 0)", "equivalent_wavevectors": 6, "frequency_cm-1": 30, "speed_km_per_s": 4.9, "lifetime_ps": 55, "percent_of_heat": 4.5}, {"branch": 3, "at": "q = (0, 0, 1/9)", "equivalent_wavevectors": 2, "frequency_cm-1": 27, "speed_km_per_s": 4.6, "lifetime_ps": 150, "percent_of_heat": 3.9}, {"branch": 3, "at": "q = (1/17, 0, 1/9)", "equivalent_wavevectors": 6, "frequency_cm-1": 41, "speed_km_per_s": 4.7, "lifetime_ps": 42, "percent_of_heat": 2.7}, {"branch": 1, "at": "q = (0, 1/17, 1/9)", "equivalent_wavevectors": 6, "frequency_cm-1": 23, "speed_km_per_s": 2.7, "lifetime_ps": 90, "percent_of_heat": 1.9}, {"branch": 1, "at": "q = (1/17, 0, 0)", "equivalent_wavevectors": 6, "frequency_cm-1": 16, "speed_km_per_s": 2.6, "lifetime_ps": 66, "percent_of_heat": 1.6}, {"branch": 3, "at": "q = (1/17, 1/17, 1/9)", "equivalent_wavevectors": 12, "frequency_cm-1": 58, "speed_km_per_s": 4.4, "lifetime_ps": 16, "percent_of_heat": 1.5}, {"branch": 3, "at": "q = (0, 1/17, 1/9)", "equivalent_wavevectors": 6, "frequency_cm-1": 41, "speed_km_per_s": 4.7, "lifetime_ps": 20, "percent_of_heat": 1.3}, {"branch": 1, "at": "q = (1/17, 0, 1/9)", "equivalent_wavevectors": 6, "frequency_cm-1": 22, "speed_km_per_s": 2.7, "lifetime_ps": 60, "percent_of_heat": 1.3}], "heat_capacity_weighted_anharmonic_linewidth_percent_of_frequency": 2.5, "cubic_forces_at_classical_thermal_displacements_percent_of_harmonic": 23, "four_phonon_percent_of_heat_carrying_phonons_scattering": 11, "tunnelling_percent_of_conductivity": 2}, "ground_state": {"method": "r²SCAN", "program": "dft", "energy_above_hull_meV_per_atom": 0, "magnetic_order": "antiferromagnetic", "kind_of_order_is_decided_in_this_method": false}, "notes_on_the_results": {"notes": ["The conductivity would be 13% higher without four-phonon scattering, and 3% lower in the relaxation-time approximation.", "Our own correction for the longest sound waves, which phono3py's mesh samples poorly, gives 8% of the conductivity.", "By the fitted force constants, the lowest optical mode at Γ is 103 cm⁻¹, moving the atoms mostly perpendicular to c, with 98% of its kinetic energy on Yb; and the lowest mode of the waves that double the cell, at A, is 59 cm⁻¹, moving the atoms mostly perpendicular to c, with 93% of its kinetic energy on Yb. A mode can be low because its atoms are heavy, so these shares needn't show which atom is held most loosely.", "A separate calculation of its harmonic spectrum, by frozen waves, found no imaginary mode at its own wavevectors.", "The remaining notes are on the crystal's structure and ground state.", "The magnetic order is undecided, since the lowest states are too close to rank with confidence."]}, "run_times": {"this_property": ["Drawing of randomly displaced supercells: 1 s on 4 vCPUs (AMD EPYC).", "r²SCAN single point, 72 runs (spin-polarised): from 39 s (30 atoms, 42 k-points) to 5.0 min (50 atoms, 28 k-points) on 16 vCPUs, summing to 99 min.", "phono3py and FourPhonon, phonon Boltzmann transport with three-phonon scattering and randomly sampled four-phonon processes, after a fit of force constants to given forces (5 atoms, 2,601 three-phonon q-points): 3.2 min on 16 vCPUs (AMD EPYC).", "Together these used 27 vCPU-hours."]}}